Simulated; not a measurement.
{"formula": "W2MnB2", "space_group": "Immm", "property": "orbital make-up of the electronic states", "method": {"name": "r²SCAN, with Löwdin's projections of the states", "program": "our DFT code", "known_error": "In our tests on 61 crystals, our DFT code and VASP agreed within 0.05 eV on a centre and 1 point on a share nine times in ten, but another choice of orbitals often changes a share by 10 to 60% of itself, and typically moves a centre by 0.1 eV, or by 0.3 for an early metal's d and 0.7 for a metal's p."}, "notes": ["Our DFT code projects the states on free atoms' orbitals, made orthogonal by Löwdin's method, and our own script averages over energy, so counts and shares are approximate.", "A shell's centre is the mean energy of the middle 80% of its filled states, over all its element's atoms, and its marks are the means around their 10% and 90% points. Its count includes its share of the bonds, so a formally empty shell has one too.", "Energies are from the Fermi level, and states are counted down to −12 eV, or −17 for W 5d and B 2p. A shell may have gaps between its marks, so its centre is a mean and needn't be a level. Weight in a distant band can pull a mark far out, and the centre too.", "Densities of states are of both spins, and are converged to about 5%, except beside narrow peaks and in dips. Those at the Fermi level are averaged over about 0.1 eV, so beside a steep edge they take in its tail.", "The rest of the states lies in shells that aren't named, such as most elements' outer s, or in no orbital, as between the atoms. Most metals' empty p shells aren't projected on, so their neighbours' counts and shares take in part of that weight.", "These states are calculated without spin–orbit coupling, which would split W 5d.", "The remaining notes are on the crystal's structure and ground state.", "r²SCAN can give a metal moments that are too large, or that the real one lacks, and can choose the wrong order."], "structure": {"cell": {"a": 3.163, "b": 4.692, "c": 7.083}, "sites": [["W", "4i", 0, 0, 0.2957], ["Mn", "2b", 0, 0.5, 0.5], ["B", "4g", 0, 0.3053, 0]], "relaxed_in": "r²SCAN", "starting_structure": "a calculated one from the Alexandria database"}, "values": {"filled_shells": {"W 5d": {"electrons_per_atom": 4.9, "centre_eV": -3.84, "lower_mark_eV": -7.7, "upper_mark_eV": -1.1}, "Mn 3d": {"electrons_per_atom": 5.8, "centre_eV": -2.73, "lower_mark_eV": -5.5, "upper_mark_eV": -0.7}, "B 2p": {"electrons_per_atom": 2.6, "centre_eV": -5.18, "lower_mark_eV": -8.9, "upper_mark_eV": -2.4}}, "states_at_the_fermi_level_per_eV_per_atom": 0.46, "mean_states_per_eV_per_atom_in_ranges_from_the_fermi_level": {"−1.5 to 0 eV": 0.45, "−0.3 to 0 eV": 0.45, "0 to 0.3 eV": 0.44, "0 to 1.5 eV": 0.47}, "shares_at_the_fermi_level_percent": {"W 5d": 47, "Mn 3d": 41, "B 2p": 8, "the rest": 4}, "states_at_the_fermi_level_per_eV_per_atom_of_its_element": {"W 5d": 0.54, "Mn 3d": 0.94, "B 2p": 0.091}}, "ground_state": {"method": "r²SCAN", "program": "our DFT code", "energy_above_hull_meV_per_atom": 50, "magnetic_order": "ferromagnetic"}, "notes_on_the_results": {"notes": ["Within 1.5 eV of the Fermi level the density of states, per eV and atom and averaged over about 0.1 eV, is highest (0.77) at the lower end of that range. Within 1.5 eV of the Fermi level it is lowest (0.32) at −0.45 eV.", "The remaining notes are on the crystal's structure and ground state.", "The crystal lies 50 meV per atom above another structure of this formula, a measured one (COD 1510759) in space group P4/mbm."]}, "run_times": {"this_property": ["Our DFT code, r²SCAN single point with density of states (5 atoms, 13×13×13 k-mesh, 25×25×25 k-mesh for the density of states, spin-polarised): 36 s on 16 vCPUs (AMD EPYC)."]}}